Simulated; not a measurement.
{"material": "amorphous Si₄₀Al₃₃B₂₇ oxide", "family": "silicate glasses and oxynitrides", "design": {"base": "B", "second": "Si", "second_percent": 40, "third": "Al", "third_percent": 33, "fourth": null, "fourth_percent": 0, "nitrogen": 0}, "nominal_atomic_percent": {"Al": 12.22, "B": 10.0, "O": 62.96, "Si": 14.81}, "method": "One cell of this glass, which learned potentials quenched from the melt and DFT then relaxed. One cell's values scatter about the glass's. Springs kept the hot anions from pairing. So fast a quench leaves more disorder than a real glass has, and the composition may really crystallise or unmix. VASP then calculated the cells in r²SCAN+rVV10 at one k-point, without spin. A cell counts as relaxed if no force is over 0.15 eV/Å. A learned potential proposes how the ions follow a strain or a field, and directions in which it slides are pinned. That can leave one cell's modulus a fifth too high. The moduli are Voigt's averages, an upper bound. Neighbours are counted within 1.32 times the cation's usual distance to its three nearest anions, and their means are over the cations. The mean bond length averages each kind of bond's median. The formation energy is from the elements' crystals and molecules, whose runs had their own cutoff and k-meshes, with no correction. The electrons' responses are plain r²SCAN's. The spectrum is of independent electrons on a finer mesh, with the empty bands raised by HSE06's shift. Tauc's line is fitted where α is 30,000 to 200,000 per cm, and no gap is given where it ends well below the cells' lowest transitions. The index is at 633 nm, from ε∞ in a finite field, with that spectrum's dispersion.", "check_against_measurements": {"summary": "Against measurements on dense films and bulk glasses of oxides and oxynitrides, this method's mean error, and its root-mean-square error in a change, were: density 1% low and 5% (45 cases); Young's modulus 18% low and 21% (29 cases); index 1% high and 3% (34 cases); dielectric constant κ 3% low and 37% (76 cases); Tauc gap 13% low and 23% (31 cases, and 1 with no value). Over amorphous materials of all sorts, they were 1% high and 2% for 50 bond lengths, and 1% high and 13% for 53 coordination numbers. No formation energy or thermal conductivity was compared.", "properties": {"density": {"bar": "met", "least_change_taken_as_resolved": "12%"}, "Young's modulus": {"bar": "missed, with an error in a change of 21% (23% among films), against a bar of 11% and 64% for predicting no change", "least_change_taken_as_resolved": "26%"}, "refractive index": {"bar": "missed, with an error in a change of 4.1% among films, against a bar of 3.5% and 19% for predicting no change", "least_change_taken_as_resolved": "7%"}, "dielectric constant κ": {"bar": "missed, with an error in a change of 37% (45% among films), against a bar of 15% and 90% for predicting no change", "least_change_taken_as_resolved": "57%"}, "Tauc gap": {"bar": "missed, with an error in a change of 23%, against a bar of 9% and 39% for predicting no change", "least_change_taken_as_resolved": "26%"}, "mean bond length": {"bar": "missed, with an error in a change of 2.7% among films, against a bar of 2% and 22% for predicting no change", "least_change_taken_as_resolved": "4%"}, "mean coordination number": {"bar": "missed, with an error in a change of 13% (15% among films), against a bar of 10% and 69% for predicting no change", "least_change_taken_as_resolved": "17%"}}}, "atoms_in_the_cell": {"Al": 12, "B": 10, "O": 61, "Si": 14}, "density_g_per_cm3": 2.367, "youngs_modulus_gpa": 65.298, "mean_coordination": 3.861, "mean_bond_length_angstrom": 1.63, "formation_energy_ev_per_atom": -2.888, "static_dielectric_constant": 4.919, "refractive_index": 1.524, "tauc_gap_ev": 6.687, "bulk_modulus_gpa": 33.581, "shear_modulus_gpa": 27.765, "electronic_dielectric_constant": 2.294, "hse06_gap_between_levels_at_gamma_ev": 6.043, "failures": [], "structure_from_the_learned_potential": {"cubic_cell_side_angstrom": 10.852, "positions_angstrom": {"Al": [[0.487, 2.411, 1.196], [6.408, 9.121, 9.567], [6.1, 6.628, 7.437], [5.812, 5.042, 4.743], [8.732, 2.292, 7.727], [1.094, 7.344, 9.072], [10.326, 9.578, 5.696], [6.355, 1.648, 5.341], [9.111, 3.894, 2.573], [4.213, 4.55, 0.131], [8.52, 5.013, 8.279], [5.935, 5.881, 2.039]], "B": [[6.796, 3.761, 1.105], [1.433, 1.099, 2.865], [2.959, 9.033, 2.736], [6.266, 0.664, 8.114], [4.286, 0.228, 6.417], [3.384, 2.329, 1.828], [4.024, 7.589, 9.295], [10.327, 8.525, 0.378], [4.766, 3.278, 3.627], [3.269, 0.148, 4.1]], "O": [[4.22, 7.114, 7.955], [10.261, 1.585, 7.982], [7.079, 2.669, 0.397], [9.217, 4.002, 6.968], [3.692, 3.087, 0.807], [7.067, 9.08, 3.904], [9.899, 5.518, 2.094], [1.622, 0.382, 8.692], [4.89, 4.594, 3.222], [0.166, 1.294, 2.561], [10.199, 9.866, 0.24], [3.47, 10.34, 7.154], [6.988, 8.061, 8.227], [9.506, 3.577, 4.204], [9.189, 6.621, 7.97], [1.565, 6.41, 1.253], [2.263, 1.532, 1.763], [7.44, 4.822, 5.183], [1.655, 3.018, 8.266], [1.99, 8.45, 3.47], [2.661, 7.153, 5.595], [0.103, 7.987, 5.231], [5.907, 4.673, 0.629], [4.172, 6.145, 1.126], [6.818, 5.286, 8.188], [4.115, 2.282, 3.008], [5.532, 0.84, 6.811], [1.682, 8.602, 8.056], [7.299, 1.461, 8.296], [1.022, 3.926, 1.996], [1.107, 5.989, 3.776], [8.751, 3.484, 9.361], [8.704, 7.047, 3.744], [7.635, 9.406, 10.701], [6.095, 6.623, 3.753], [0.895, 10.387, 6.278], [1.089, 5.654, 8.716], [3.707, 10.066, 3.202], [7.882, 2.309, 5.981], [2.823, 7.339, 10.009], [9.814, 8.019, 1.565], [9.201, 9.166, 7.014], [4.135, 0.526, 5.098], [7.378, 4.137, 2.292], [0.016, 7.727, 10.323], [5.028, 5.957, 6.067], [2.834, 4.906, 6.981], [5.012, 8.127, 9.962], [7.439, 6.684, 1.463], [9.544, 3.017, 1.107], [0.532, 2.108, 10.378], [8.303, 10.648, 2.049], [3.434, 4.694, 9.489], [2.026, 0.681, 4.011], [5.39, 3.108, 4.856], [5.777, 10.555, 8.87], [8.782, 0.959, 10.508], [7.362, 7.371, 6.02], [6.931, 0.767, 4.017], [3.218, 8.583, 1.468], [9.308, 10.337, 4.507]], "Si": [[1.392, 7.404, 4.561], [0.76, 1.755, 8.833], [1.836, 10.125, 7.532], [8.87, 6.887, 2.14], [2.193, 4.51, 8.455], [8.562, 3.74, 5.482], [8.684, 10.428, 0.498], [7.978, 10.458, 3.633], [7.312, 7.577, 4.361], [8.6, 2.52, 10.688], [8.401, 7.87, 7.347], [3.511, 6.283, 6.611], [2.927, 7.148, 0.824], [0.762, 5.453, 2.294]]}}, "structure_relaxed_by_dft": {"cubic_cell_side_angstrom": 10.811, "positions_angstrom": {"Al": [[0.497, 2.399, 1.163], [6.39, 9.092, 9.558], [6.076, 6.621, 7.405], [5.787, 5.021, 4.716], [8.707, 2.312, 7.693], [1.068, 7.279, 9.038], [10.29, 9.552, 5.687], [6.338, 1.656, 5.348], [9.1, 3.854, 2.557], [4.211, 4.514, 0.102], [8.498, 5.022, 8.26], [5.887, 5.866, 2.015]], "B": [[6.776, 3.701, 1.117], [1.374, 1.096, 2.854], [2.901, 9.004, 2.744], [6.249, 0.687, 8.116], [4.277, 0.205, 6.417], [3.355, 2.304, 1.803], [4.004, 7.574, 9.263], [10.305, 8.486, 0.396], [4.738, 3.252, 3.606], [3.21, 0.167, 4.122]], "O": [[4.209, 7.114, 7.919], [10.232, 1.578, 7.915], [7.055, 2.62, 0.383], [9.196, 4.022, 6.944], [3.661, 3.067, 0.782], [7.047, 9.05, 3.861], [9.867, 5.48, 2.082], [1.627, 0.349, 8.655], [4.852, 4.574, 3.203], [0.11, 1.291, 2.528], [10.205, 9.836, 0.272], [3.494, 10.233, 7.153], [6.948, 8.058, 8.199], [9.512, 3.572, 4.19], [9.168, 6.633, 7.96], [1.567, 6.366, 1.25], [2.216, 1.521, 1.746], [7.418, 4.816, 5.155], [1.697, 2.97, 8.175], [1.889, 8.443, 3.438], [2.671, 7.181, 5.54], [0.064, 7.935, 5.257], [5.89, 4.621, 0.639], [4.173, 6.12, 1.096], [6.794, 5.279, 8.164], [4.095, 2.25, 2.982], [5.531, 0.81, 6.799], [1.668, 8.521, 8.009], [7.261, 1.517, 8.279], [1.024, 3.89, 2.005], [1.099, 5.963, 3.778], [8.733, 3.487, 9.314], [8.668, 6.995, 3.733], [7.653, 9.344, 10.665], [6.061, 6.602, 3.729], [0.936, 10.327, 6.23], [1.055, 5.583, 8.712], [3.649, 10.021, 3.248], [7.876, 2.315, 5.959], [2.797, 7.309, 9.965], [9.787, 7.985, 1.586], [9.157, 9.188, 7.01], [4.064, 0.56, 5.125], [7.361, 4.054, 2.309], [0.009, 7.679, 10.291], [5.011, 5.944, 6.038], [2.792, 4.932, 6.927], [4.988, 8.107, 9.943], [7.415, 6.622, 1.439], [9.521, 3.01, 1.072], [0.556, 2.123, 10.302], [8.275, 10.647, 2.035], [3.443, 4.671, 9.414], [1.974, 0.712, 4.003], [5.368, 3.099, 4.842], [5.772, 10.55, 8.899], [8.783, 0.946, 10.437], [7.334, 7.369, 6.0], [6.897, 0.771, 4.019], [3.201, 8.546, 1.485], [9.284, 10.296, 4.485]], "Si": [[1.356, 7.389, 4.553], [0.777, 1.735, 8.764], [1.851, 10.045, 7.5], [8.838, 6.842, 2.129], [2.187, 4.477, 8.396], [8.554, 3.749, 5.456], [8.683, 10.393, 0.496], [7.951, 10.434, 3.614], [7.282, 7.549, 4.338], [8.575, 2.504, 10.625], [8.369, 7.876, 7.328], [3.498, 6.3, 6.571], [2.917, 7.12, 0.818], [0.763, 5.42, 2.296]]}}, "run_times": ["melt and quench on the learned potential PET-MAD-S 1.6 (with VASP's single points, to correct its pressure), 6 runs (97 to 100 atoms): 5,468 to 7,754 s each on 4 vCPUs (AMD EPYC).", "r²SCAN+rVV10 relaxation in VASP, 6 runs (97 to 100 atoms): 265 to 537 s each on 16 vCPUs (AMD EPYC, Intel Xeon).", "r²SCAN response to a field in VASP, 4 runs (97 to 100 atoms): 791 to 2,331 s each on 16 vCPUs (AMD EPYC, Intel Xeon).", "r²SCAN response to a field in VASP (again, by damped steps, as the Born charges had missed their sum rule), 2 runs (97 to 100 atoms): 1,678 to 1,699 s each on 16 vCPUs (AMD EPYC).", "r²SCAN+rVV10 force constants in VASP, 4 runs (97 to 100 atoms): 537 to 809 s each on 16 vCPUs (AMD EPYC, Intel Xeon).", "r²SCAN+rVV10 elastic constants in VASP, 6 runs (97 to 100 atoms): 559 to 1,005 s each on 16 vCPUs (AMD EPYC, Intel Xeon).", "HSE06 levels in VASP, 4 runs (97 to 100 atoms): 124 to 164 s each on 16 vCPUs (AMD EPYC, Intel Xeon).", "r²SCAN optical spectrum in VASP, 4 runs (97 to 100 atoms): 280 to 561 s each on 16 vCPUs (AMD EPYC, Intel Xeon)."]}